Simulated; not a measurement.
{"formula": "Cu3Zn3Te2O12", "space_group": "I2_13", "property": "a calculation that gave no result", "of": {"calculation": "magnetocrystalline anisotropy", "settings": {"functional": "r2SCAN", "self-consistent": false}}, "method": {"name": "magnetocrystalline anisotropy, for the crystal as relaxed in r²SCAN+U (U = 3 eV on Cu)", "program": "dft"}, "notes": ["The remaining notes are on the crystal's structure and ground state.", "In our tests on ten oxides and oxychlorides of divalent Cu, the gap in r²SCAN with a U missed measured ones by 0.4 eV on average, and was from 1.0 too narrow to 0.4 too wide.", "r²SCAN+U can choose the wrong magnetic order, or give one to a crystal that really has none."], "caution": "The crystal's structure or ground state is in some doubt; see the notes after the results.", "structure": {"cell": {"a": 9.592}, "sites": [["Cu", "12b", 0.4683, 0, 0.25], ["Zn", "12b", 0.965, 0, 0.25], ["Te", "8a", 0.2532, 0.2532, 0.2532], ["O", "24c", 0.1052, 0.3731, 0.825], ["O", "24c", 0.1094, 0.1314, 0.3288]], "relaxed_in": "r²SCAN+U (U = 3 eV on Cu)", "starting_structure": "a calculated one from the Materials Project"}, "ground_state": {"method": "r²SCAN+U", "program": "dft", "energy_above_hull_meV_per_atom": 24, "magnetic_order": "antiferromagnetic", "kind_of_order_is_decided_in_this_method": false}, "notes_on_the_results": {"notes": ["The anisotropy is not settled, since the spins' response to spin–orbit coupling could not be solved in second variation. Self-consistent runs, which don't need that response, weren't made.", "The remaining notes are on the crystal's structure and ground state.", "The magnetic order is undecided, since the lowest states are too close to rank with confidence."]}, "run_times": {"this_calculation": ["r²SCAN single point with force-theorem magnetic anisotropy, stopped by an error (40 atoms, 3×3×3 k-mesh, spin-polarised): 93 s on 16 vCPUs (AMD EPYC).", "r²SCAN single point (40 atoms, 3×3×3 k-mesh, spin-polarised): 37 s on 16 vCPUs (AMD EPYC).", "pymatgen, Ewald sums of magnetic dipoles: 1 s on 4 vCPUs (AMD EPYC).", "Together these used 35 vCPU-minutes."]}}